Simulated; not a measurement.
{"formula": "C8H6ClN3O2S4", "space_group": "P-1", "property": "spin–orbit splittings at the band edges", "method": {"name": "r²SCAN with spin–orbit coupling", "program": "dft", "known_error": "In our tests on 11 semiconductors with no atom heavier than tellurium, r²SCAN's split-off energies were typically 5% under the measured ones (in Carrier and Wei, arXiv:cond-mat/0403409), while its gaps are usually too narrow, and its spin splittings have had only one test against measurement (Sakano et al., arXiv:1205.3005)."}, "notes": ["The bands, and so the gap, were made self-consistent with spin–orbit coupling, with no atom moved.", "The crystal has an inversion, which with time reversal keeps every level twofold, so no band's spins are split.", "Coordinates of k are in the reciprocal axes of the conventional cell."], "caution": "The crystal's structure or ground state is in some doubt; see the notes after the results.", "values": {"r²SCAN_gap_without_the_coupling_eV": 1.61, "r²SCAN_gap_with_the_coupling_eV": 1.61, "valence_top_at": "near k = (0.08, 0.42, 0)", "conduction_bottom_at": "near k = (0.25, −0.54, 0.08)", "valence_spin_splitting_meV": 0, "valence_spin_splitting_coefficient_α_eV_Å": 0, "conduction_spin_splitting_meV": 0, "conduction_spin_splitting_coefficient_α_eV_Å": 0}, "structure": {"cell": {"a": 8.06, "b": 9.029, "c": 9.727, "alpha": 112.28, "beta": 95.73, "gamma": 100.8}, "sites": [["C", "2i", 0.015, 0.2409, 0.1983], ["C", "2i", 0.0772, 0.6962, 0.8885], ["C", "2i", 0.1961, 0.5178, 0.9376], ["C", "2i", 0.2126, 0.224, 0.7751], ["C", "2i", 0.2384, 0.6235, 0.5268], ["C", "2i", 0.2463, 0.37, 0.9132], ["C", "2i", 0.2514, 0.6527, 0.086], ["C", "2i", 0.4715, 0.1514, 0.4366], ["H", "2i", 0.1705, 0.5287, 0.5587], ["H", "2i", 0.1794, 0.728, 0.5559], ["H", "2i", 0.2438, 0.5725, 0.4066], ["H", "2i", 0.3368, 0.095, 0.3839], ["H", "2i", 0.4497, 0.9379, 0.5939], ["H", "2i", 0.4855, 0.2124, 0.5591], ["O", "2i", 0.3411, 0.6542, 0.1963], ["O", "2i", 0.4379, 0.7912, 0.7959], ["N", "2i", 0.0906, 0.1867, 0.2676], ["N", "2i", 0.0999, 0.547, 0.8325], ["N", "2i", 0.266, 0.0958, 0.7726], ["S", "2i", 0.1692, 0.8204, 0.0787], ["S", "2i", 0.365, 0.3513, 0.0604], ["S", "2i", 0.3709, 0.1109, 0.9298], ["S", "2i", 0.4537, 0.6961, 0.6334], ["Cl", "2i", 0.106, 0.2118, 0.6084]], "relaxed_in": "r²SCAN+rVV10", "starting_structure": "a measured one from the Crystallography Open Database"}, "ground_state": {"method": "r²SCAN+rVV10", "program": "dft", "energy_above_hull_meV_per_atom": 363, "magnetic_order": "none"}, "notes_on_the_results": {"notes": ["Without the coupling, neither edge is a threefold level that lies clear of the other bands, so no split-off energy is given.", "The remaining notes are on the crystal's structure and ground state.", "Its volume ends 5% smaller than in the measured structure from which it began. The calculation leaves out thermal and zero-point expansion.", "In our tests on crystals of molecules, so narrow a gap in r²SCAN+rVV10 was typically 25 to 40% narrower than HSE06's, which may itself be too narrow."]}, "run_times": {"this_property": ["r²SCAN single point, 2 runs (48 atoms): 16 s (18 k-points) and 44 s (80 k-points) on 16 vCPUs (Intel Xeon).", "r²SCAN single point with band energies, 2 runs (48 atoms, 18 k-points): 24 s (bands at 39 k-points) and 31 s (bands at 76 k-points) on 16 vCPUs (Intel Xeon).", "r²SCAN+SOC single point with band energies (48 atoms, 18 k-points, with a search for the band edges over many further k-points): 55 s on 16 vCPUs (Intel Xeon).", "Together these used 45 vCPU-minutes."]}}